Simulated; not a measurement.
{"formula": "Ag5Ge2Te7", "space_group": "C2", "property": "electric field gradients and quadrupole couplings", "method": {"name": "r²SCAN+rVV10", "program": "dft", "known_error": "In our tests on 74 crystals, 83 quadrupole couplings of various elements lay typically 10% from the measured ones, and within 25% four times in five, though small ones can be far off."}, "notes": ["The gradients are for atoms at rest. Vzz is the tensor's principal value of largest size. A coupling is the size of eQVzz/h, for the isotope's tabulated quadrupole moment Q (Stone, IAEA, INDC(NDS)-0833, 2021). A site's number counts its element's sites in the structure's order.", "Spin–orbit coupling is left out, which can move the gradients at and beside Te. In our tests it moved some heavy elements' by next to nothing, and Bi's in Bi₂Se₃ by over half."], "structure": {"cell": {"a": 13.809, "b": 6.407, "c": 9.797, "beta": 99.52}, "sites": [["Ag", "2a", 0, 0, 0], ["Ag", "4c", 0.1401, 0.0261, 0.4396], ["Ag", "4c", 0.2072, 0.515, 0.141], ["Ge", "4c", 0.074, 0.502, 0.7161], ["Te", "2b", 0, 0.745, 0.5], ["Te", "4c", 0.0644, 0.2686, 0.2175], ["Te", "4c", 0.1436, 0.7577, 0.9142], ["Te", "4c", 0.2177, 0.2851, 0.6499]], "relaxed_in": "r²SCAN+rVV10", "starting_structure": "a guess, made by putting other elements into another crystal's structure, and relaxing or resizing it with learned potentials"}, "values": {"sites": {"Ag1": {"Vzz_1e21_V_per_m2": 5.55, "asymmetry": 0.02}, "Ag2": {"Vzz_1e21_V_per_m2": 1.86, "asymmetry": 0.79}, "Ag3": {"Vzz_1e21_V_per_m2": 1.72, "asymmetry": 0.43}, "Ge": {"Vzz_1e21_V_per_m2": 4.75, "asymmetry": 0.12, "Vzz_axis": "towards a neighbouring Te", "isotope": "73Ge", "quadrupole_coupling_size_MHz": 22.5, "highest_NQR_line_MHz": 3.75}, "Te1": {"Vzz_1e21_V_per_m2": -45.6, "asymmetry": 0.57}, "Te2": {"Vzz_1e21_V_per_m2": 45.4, "asymmetry": 0.09}, "Te3": {"Vzz_1e21_V_per_m2": 46.2, "asymmetry": 0.08}, "Te4": {"Vzz_1e21_V_per_m2": 46.2, "asymmetry": 0.15}}}, "ground_state": {"method": "r²SCAN+rVV10", "program": "dft", "energy_above_hull_meV_per_atom": 14, "magnetic_order": "none"}, "notes_on_the_results": {"notes": ["Among the atoms of Ge, Vzz lies along 2 different directions.", "By Löwdin's projections, Ge's p orbital along the axis of Vzz holds 0.79 electrons, and the two across it 0.82 each on average. These counts move charge from anions to cations, so they compare only between sites with like neighbours, and to about 0.03 electron. In our tests an imbalance of under 0.2 electron followed the gradient poorly.", "At Ag1, Ag2, Ag3, Te1, Te2, Te3 and Te4, a coarser mesh of k-points may change the gradient by up to a quarter, or by 0.04 × 10²¹ V/m² where it is small."]}, "run_times": {"this_property": ["r²SCAN+rVV10 single point with electric field gradients, 2 runs (14 atoms): 25 s (200 k-points) and 58 s (480 k-points) on 16 vCPUs (AMD EPYC).", "r²SCAN+rVV10 single point (14 atoms, 200 k-points): 50 s on 16 vCPUs (AMD EPYC).", "Together these used 35 vCPU-minutes."]}}